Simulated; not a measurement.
{"formula": "PrScO3", "space_group": "Pnma", "property": "each d shell's own U and V, and the gap and moments with them", "method": {"name": "linear response for U and V in r²SCAN, starting from the crystal as relaxed in r²SCAN", "program": "dft", "settings": {"element": "Sc"}, "run_in": "r²SCAN+U+V", "as_run": ["The DFT code calculated U and V by linear response in r²SCAN, without spin and with no atom moved, and repeated that until they were self-consistent."], "by_quantity": ["band gap: r²SCAN with its own U and V"], "in_general": "U, the repulsion within a d shell, and V, that with the ligands' p shells, come from their occupations' response to shifted levels, self-consistently in r²SCAN, on the ground state's structure and magnetic order. A U belongs to its functional and orbitals, here the 2+ ions'. Gaps missed measured ones by 0.4 eV on average in chlorides, bromides and chalcogenides, and 1 in oxides. MnF₂'s is over 3 eV too narrow. The DFT code calculates the states, their responses and each U and V. Our own scripts take means, gaps and orbitals' shares from its outputs, and the middle of any V that it gives only as a range.", "caveats": ["U and V are calculated, but the orbitals on which they act were chosen here partly for giving gaps nearer to some measured ones, perhaps including this crystal's.", "Our PAW files hold the 4f electrons of Pr in the core, as those of a trivalent ion, so its 4f moments and levels are left out unless a method treats that shell by name."]}, "notes": ["The DFT code calculated U and V by linear response in r²SCAN, without spin and with no atom moved, and repeated that until they were self-consistent."], "structure": {"cell": {"a": 5.812, "b": 8.054, "c": 5.618}, "sites": [["Pr", "4c", 0.0536, 0.25, 0.4855], ["Sc", "4a", 0, 0, 0], ["O", "4c", 0.4638, 0.25, 0.603], ["O", "8d", 0.2023, 0.5548, 0.7017]], "relaxed_in": "r²SCAN", "starting_structure": "a measured one from the Crystallography Open Database"}, "values": {"mean_U_by_linear_response_in_r²SCAN_in_eV": 4.55, "mean_V_to_the_ligands_by_linear_response_in_r²SCAN_in_eV": 0.85, "band_gap_by_r²SCAN+U+V_in_eV": 5.5, "band_gap_by_r²SCAN+U_with_its_own_U_and_no_V_in_eV": 5.45, "largest_moment_of_an_atom_by_r²SCAN+U+V_in_μB": 0}, "notes_on_the_results": {"notes": ["U: Sc 4.55 eV. V: Sc–O 0.85 eV at 2.09 to 2.11 Å.", "Raising the d levels of one Sc atom drives electrons out of its shell at 0.162 per eV with the potential held, and at 0.0967 once the other electrons have responded. U is roughly the difference of those two rates' reciprocals.", "Occupations of the natural d orbitals, out of 1: Sc, 1.08 electrons, 0.17 × 2, 0.07 × 3 of each spin.", "Band gap: U and V give 5.50 eV, the same U alone gives 5.45 eV, and plain r²SCAN gives 4.88 eV.", "Within 0.3 eV of the k-mesh's band edges, the valence band is 94% O p, and the conduction band 20% Sc d, 4% O p and 76% other orbitals. Here d is counted on the 2+ ions' orbitals, and the other orbitals are all the rest, such as s bands and the other cations' empty shells."]}, "run_times": {"this_calculation": ["r²SCAN+U+V self-consistent Hubbard parameters by DFPT with ground states and bands (20 atoms, 2×2×2 k-mesh, 2-point q-mesh): 3.0 min on 16 vCPUs (AMD EPYC)."]}}